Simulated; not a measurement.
{"formula": "Cu2Au3In", "space_group": "Cmmm", "property": "band gap", "method": {"name": "HSE06, without phonons or spin–orbit coupling", "program": "dft", "known_error": "In our tests HSE06 closed several narrow gaps, of up to 0.3 eV, and an optical one of 0.75 eV. A zero can also be false where the real crystal has a lower symmetry."}, "structure": {"cell": {"a": 4.329, "b": 13.01, "c": 6.898}, "sites": [["Cu", "2a", 0, 0, 0], ["Cu", "2d", 0, 0, 0.5], ["Cu", "4i", 0, 0.3268, 0], ["Au", "4l", 0, 0.5, 0.218], ["Au", "8n", 0, 0.1619, 0.2305], ["In", "4j", 0, 0.344, 0.5]], "relaxed_in": "r²SCAN", "starting_structure": "a calculated one from the Alexandria database"}, "values": {"band_gap_eV": 0.0, "band_gap_with_spin_orbit_eV": null}, "ground_state": {"method": "r²SCAN", "program": "dft", "energy_above_hull_meV_per_atom": 46, "band_gap_eV": 0.0, "band_gap_with_spin_orbit_eV": 0.0, "magnetic_order": "none"}, "notes_on_the_results": {"notes": ["HSE06 with spin–orbit coupling wasn't run, since so plain a metal would have no gap with it either."]}, "run_times": {"this_property": ["HSE06 single point with band energies (12 atoms, 80 k-points, bands at 9 k-points): 39 s on 16 vCPUs (AMD EPYC)."]}}